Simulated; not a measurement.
{"property": "formation energy and charge levels of a defect in a 2D semiconductor or insulator", "host": "monolayer MoSe₂ (2H)", "formula": "MoSe2", "defect": "Pd on a site of Se", "symbol": "Pd_Se", "series": ["Atoms on a site of Se, in monolayer MoSe₂, with what is put in changing", "Monolayers with Pd on the site of an anion, with the host changing"], "method": "Plane-wave PAW DFT in our DFT code, on a free-standing monolayer that repeats only in its plane, with no symmetry and no vibrations. r²SCAN+rVV10 made 61 rough relaxations in a cell of 48 sites at one k-point, from different sites, remade bonds, random moves and net spins, and from the lowest neutral shapes among 120 relaxations in the learned potential PET-MAD and in another. r²SCAN+rVV10 relaxed the lowest few at each charge in the main cell of 108 sites at Γ, and HSE06, which has no dispersion here, relaxed the lowest few of those, and each charge's shape at the next. r²SCAN+rVV10 also tried HSE06's lowest. rev-vdW-DF2 relaxed only r²SCAN+rVV10's lowest, or failing that HSE06's. Each of these three functionals has its own lattice, which is held. Forces were brought under 0.025 eV/Å. The charges from −2 to +2 were tried. The screened hybrid is a single point on HSE06's structure. It is r²SCAN with a share of exact exchange that follows the sheet's calculated screening, from 6% at short range to 100% at long range. Spin–orbit coupling is only in the values that name it, which are single points with any moment along the normal. Each listed charge's lowest state in the main cell was tested by our DFT code's search for lower electronic states. A charged cell is corrected to a lone defect by our own form of the dielectric-slab correction (after Komsa and others, Phys. Rev. X 4, 031044), with r²SCAN+rVV10's static polarisabilities and the far atoms' potentials. The large cell has 243 sites.", "lab_check_and_known_error": "This kind missed its lab check for levels, sites and ionisation energies, and passed it for the type of doping. The levels were measured by tunnelling in Mo and W dichalcogenides on substrates, while these sheets are free, and are themselves uncertain by 0.1 to 0.35 eV. With spin–orbit shifts added, HSE06's one-electron levels missed 21 measured depths by 0.30 eV on average (14% of the gap, against a mark of 10%), mostly by being shallower, and ordered 87% of clearly different pairs rightly. Its charge transition levels missed 12 by 0.29 eV (15%), the screened hybrid's by 0.27 (14%), and both ordered only 55% rightly. HSE06 had the measured type of doping in 24 of 26 cases, and the site, shape or spin in 10 of 14, some of them measured on thicker crystals, and two hosts' ionisation energies missed by 3% on average. Before doubtful measurements were set aside those were 25 of 29, 10 of 15 and, for three hosts, 6%. No formation energy was checked against a measurement. In r²SCAN+rVV10, and mostly in Mo and W dichalcogenides, a cell about twice as large moved formation energies and levels by 0.02 eV on average (under 1% of the mean energy or gap), though a shallow carrier's can move by 0.2. In that functional VASP repeated 49 formation energies to 0.02 eV on average (0.7% of their mean size), and 99 levels to under 0.01 eV (0.3% of the gap). In 59 cases from across this kind, a search with three times the starts found an HSE06 state that was over 0.1 eV lower (4% of a typical gap) at 10 of 195 charges, by up to 0.85 eV, though at none in a Mo or W dichalcogenide.", "definitions": "A defect counts as named while its guests stay near their sites and no other atom leaves its own by most of a bond. Other defects of the same atoms, such as swaps, weren't searched in full. Charge transition levels are thermodynamic, between the lowest shapes and spins found at each charge, and include the weakly screened energy of charging a sheet in vacuum. Of the band gaps, only the screened hybrid's and G₀W₀'s have that energy too, so a level just beyond another method's edge (a negative depth) can be inside a free sheet's gap. The screened hybrid's depths can be a few tenths of an eV too large, as its gap is mostly wider than G₀W₀'s and lacks spin–orbit coupling. A substrate or a dielectric would narrow the gap, and make donors and acceptors shallower. A carrier spreads over the cell if its mean weight on the outer half of the atoms is over 60% of that on all. A charge that is only such a carrier isn't counted, and a method that doesn't hold a charge has no value for its levels. A defect that is positive at mid-gap acts as a donor, and one that is negative as an acceptor, while a neutral one may still be a deep trap. There two charges are given where a level lies within 0.1 eV, and a neutral defect's spread carrier counts as given up. The screening length is 2π times the in-plane polarisability. One-electron levels are Kohn–Sham eigenvalues above that method's valence band, aligned by the far atoms with no charge correction. They're among the ten bands on either side of the last filled one, less those that spread over the cell. Without spin or spin–orbit coupling each holds two electrons. HSE06's solid reservoirs have r²SCAN+rVV10's cells, which are scaled to its own minimum unless they hold layers, chains or molecules. In a limit that is rich in one of the host's elements, the monolayer sets the other's, and no further compound is considered. A method in which the monolayer is unstable against its elements has no such limits. Heights count from the bent sheet, and nearest atoms are in Å from the defect's middle, with z along the normal. Moments are Hirshfeld's. A small v is a vacancy.", "notes": ["HSE06 suits metals poorly, so its formation energies that rest on metallic Pd are less sure, though the levels don't rest on that. In HSE06, r²SCAN+rVV10 and rev-vdW-DF2 that metal has a cohesion of about 3.0, 4.4 and 4.0 eV an atom.", "At the charge +2, r²SCAN+rVV10 didn't hold a further hole at the defect.", "At the charge +1, HSE06 didn't hold a further hole at the defect.", "In r²SCAN+rVV10 the level to the charge -2 lies well inside the conduction band, and isn't listed."], "host_values": {"lattice_constants_Å": {"HSE06": [3.281], "r²SCAN+rVV10": [3.304], "rev-vdW-DF2": [3.304]}, "bonds_in_HSE06_Å": {"Mo–Se": [2.51]}, "band_gap_eV": {"HSE06": 1.98, "screened hybrid": 2.44, "r²SCAN+rVV10": 1.57, "rev-vdW-DF2": 1.49, "r²SCAN+rVV10 with spin–orbit coupling": 1.46, "G₀W₀ from r²SCAN, on HSE06's structure": 2.18}, "valence_band_from_the_vacuum_eV": {"HSE06": -5.72, "screened hybrid": -5.99, "r²SCAN+rVV10": -5.58, "rev-vdW-DF2": -5.53, "r²SCAN+rVV10 with spin–orbit coupling": -5.48}, "static_screening_length_in_r²SCAN+rVV10_Å": 49.5, "carriers_trapped_by_the_perfect_sheet": {"about": "In the same cells and methods, the sheet with no defect was searched for a pair of holes or of electrons that traps itself, from joined atoms and broken bonds, and in HSE06 for a single carrier, from a few distortions. A positive depth means that they are lower trapped than in the band, and a negative one that the state is metastable. No barrier to trapping was calculated, and none of this was checked against a measurement.", "states": [{"carriers": "an electron", "structure_in_HSE06": "No bond is made or broken. The largest moment is 0.53 μB, on Mo.", "transition": "(0/-1)", "below_the_conduction_band_eV": {"HSE06": -0.29, "screened hybrid": -0.07}}]}, "formation_energy_eV_per_formula_unit": {"HSE06": -2.31, "r²SCAN+rVV10": -2.05, "rev-vdW-DF2": -1.85}}, "formation_energy_when_neutral_eV": {"from fcc Pd and solid Se (P3_121)": {"HSE06": 2.29, "r²SCAN+rVV10": 2.69, "rev-vdW-DF2": 2.44, "r²SCAN+rVV10 in the large cell": 2.69}, "on the two limits": "They are lower bounds, since a guest's own compounds with the host's elements may form first, which can raise them by several eV.", "Mo-rich, with Pd from fcc Pd": {"HSE06": 1.13, "r²SCAN+rVV10": 1.67, "rev-vdW-DF2": 1.52}, "Se-rich, with Pd from fcc Pd": {"HSE06": 2.29, "r²SCAN+rVV10": 2.69, "rev-vdW-DF2": 2.44}}, "charge_with_the_Fermi_level_at_mid_gap": {"HSE06": "0", "screened hybrid": "0", "r²SCAN+rVV10": "0", "rev-vdW-DF2": "0"}, "charges_stable_within_the_gap": {"HSE06": [0, -1], "screened hybrid": [0, -1]}, "charge_transition_levels": [{"transition": "(0/-1)", "from_the_vacuum_eV": {"HSE06": -3.94, "screened hybrid": -3.92, "r²SCAN+rVV10": -3.97, "rev-vdW-DF2": -3.97, "r²SCAN+rVV10 with spin–orbit coupling": -3.97, "r²SCAN+rVV10 in the large cell": -3.96}, "above_the_valence_band_eV": {"HSE06": 1.79, "screened hybrid": 2.06, "r²SCAN+rVV10": 1.61, "rev-vdW-DF2": 1.57, "r²SCAN+rVV10 with spin–orbit coupling": 1.51, "r²SCAN+rVV10 in the large cell": 1.62}, "below_the_conduction_band_eV": {"HSE06": 0.19, "screened hybrid": 0.38, "r²SCAN+rVV10": -0.04, "rev-vdW-DF2": -0.07, "r²SCAN+rVV10 with spin–orbit coupling": -0.05, "r²SCAN+rVV10 in the large cell": -0.05}}], "agreement_of_the_methods": "HSE06, r²SCAN+rVV10 and rev-vdW-DF2 agree on the sign of the formation energy from the elements, and span 0.40 eV, or 15% of the largest. HSE06, screened hybrid, r²SCAN+rVV10 and rev-vdW-DF2 agree on its charge at mid-gap. From the vacuum, the 4 functionals' (0/-1) levels span 0.05 eV, or 3% of HSE06's gap.", "states": [{"charge": 0, "method": "HSE06", "net_spin_μB": 0, "structure": "One Pd lies 0.22 Å outwards from a site of Se, with 3 Mo at 2.67 Å.", "Bader_charges_e": ["Pd -0.25"], "one_electron_levels_in_the_gap_eV": {"HSE06": ["1.76 (×2): empty, 64% on Mo, 23% on Se, 13% on Pd"], "r²SCAN+rVV10 with spin–orbit coupling": ["1.25 (×4): empty"]}, "nearest_atoms": ["Pd 0.00 0.00 1.81", "Mo 0.00 -1.87 -0.10", "Mo -1.62 0.94 -0.10", "Mo 1.62 0.94 -0.10", "Se -1.60 -2.77 1.60", "Se 1.60 -2.77 1.60", "Se 3.20 0.00 1.60", "Se 1.60 2.77 1.60", "Se -3.20 0.00 1.60", "Se -1.60 2.78 1.60", "Se 0.00 0.00 -1.74"]}, {"charge": -1, "method": "HSE06", "net_spin_μB": 1, "structure": "One Pd lies 0.19 Å outwards from a site of Se, with 3 Mo at 2.64 and 2.70 (×2) Å.", "largest_moments_μB": ["Mo 0.47", "Mo 0.46", "Mo -0.16", "Pd 0.14"], "Bader_charges_e": ["Pd -0.29"], "one_electron_levels_in_the_gap_eV": {"HSE06": ["1.12: up, filled, 61% on Mo, 23% on Se, 15% on Pd", "1.91: up, empty, 72% on Mo, 19% on Se, 8% on Pd", "0.15: down, filled, 72% on Mo, 25% on Se"], "r²SCAN+rVV10 with spin–orbit coupling": ["0.02: filled", "0.12: filled", "1.14: filled", "1.40: empty"]}, "charge_correction_eV": 0.7, "nearest_atoms": ["Pd 0.00 0.00 1.78", "Mo 0.00 -1.87 -0.09", "Mo 1.68 0.91 -0.12", "Mo -1.69 0.91 -0.12", "Se 1.61 2.75 1.58", "Se -1.61 2.75 1.58", "Se -1.61 -2.77 1.60", "Se 1.61 -2.77 1.60", "Se 3.23 -0.02 1.61", "Se -3.23 -0.02 1.61", "Se 0.00 0.01 -1.73"]}], "run_times": ["r²SCAN+rVV10 single point in our DFT code (48 atoms): 16 s on 4 vCPUs (AMD EPYC).", "r²SCAN+rVV10 rough relaxations of the search, up to eight in turn, in our DFT code, 15 runs (48 atoms): 27 to 1,849 s each on 4 vCPUs (AMD EPYC, Intel Xeon).", "relaxations with a learned potential, and not DFT (48 atoms): 4 s on one shared H100.", "relaxations with the learned potential PET-MAD, and not DFT (48 atoms): 80 s on 16 vCPUs (AMD EPYC).", "r²SCAN+rVV10 single point in our DFT code, 4 runs (108 atoms): 37 to 140 s each on 16 vCPUs (AMD EPYC, Intel Xeon).", "r²SCAN+rVV10 relaxation in our DFT code, 7 runs (108 atoms): 66 to 486 s each on 16 vCPUs (AMD EPYC, Intel Xeon).", "HSE06 single point in our DFT code (108 atoms): 18 s on one H200.", "HSE06 relaxation in our DFT code, 2 runs (108 atoms): 11 to 19 s each on one H200.", "HSE06 relaxation in our DFT code (108 atoms): 19 s on one H100.", "HSE06 search for a lower electronic state in our DFT code, 2 runs (108 atoms): 45 to 49 s each on one H200.", "r²SCAN+rVV10 search for a lower electronic state in our DFT code, 2 runs (108 atoms): 237 to 561 s each on 16 vCPUs (AMD EPYC).", "screened hybrid single point in our DFT code (108 atoms): 23 s on one H200.", "screened hybrid single point with a search for a lower electronic state in our DFT code, 2 runs (108 atoms): 38 to 108 s each on one H200.", "rev-vdW-DF2 single point in our DFT code (108 atoms): 30 s on 16 vCPUs (AMD EPYC).", "rev-vdW-DF2 relaxation with a search for a lower electronic state in our DFT code, 2 runs (108 atoms): 51 to 608 s each on 16 vCPUs (AMD EPYC, Intel Xeon).", "r²SCAN+rVV10 spin–orbit single point in our DFT code (108 atoms): 14 s on one H200.", "r²SCAN+rVV10 spin–orbit single point with a search for a lower electronic state in our DFT code, 2 runs (108 atoms): 19 to 41 s each on one H200.", "r²SCAN+rVV10 single point in our DFT code (243 atoms): 17 s on one H200.", "r²SCAN+rVV10 relaxation in our DFT code, 2 runs (243 atoms): 16 to 24 s each on one H200."]}